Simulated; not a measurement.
{"formula": "BaCu2CrS4", "space_group": "I222", "property": "infrared spectrum", "method": {"name": "r²SCAN, from the harmonic vibrations at Γ and the Born charges, with those charges from Berry phases, and with the electronic permittivity in HSE06", "program": "dft", "known_error": "In our tests of r²SCAN on 200 measured infrared and Raman lines of 41 crystals, half of the frequencies were within 1.6% and nine in ten within 7%, soft ones worst, but no intensity was compared with a measurement; none of those tests was on a magnet."}, "notes": ["In our tests HSE06's electronic permittivity was 5% below the measured one in MnO, and 7 to 25% below PBEsol+U's in four oxides.", "By symmetry, the optical modes are 4A, seen in Raman spectra alone; and 5B1 + 6B2 + 6B3, seen in both Raman and infrared spectra.", "Only a few kinds of bond are examined in naming a mode's motion, so it may also stretch others.", "The magnetic order has less symmetry than the atoms, and the modes are averaged over its domains, so any splitting that it causes is left out.", "The lines are at their harmonic, transverse frequencies, and a negative one is imaginary. Stability away from Γ wasn't calculated. Intensities are areas, averaged over directions and for a mole of the formula as it's written. A relative one has the largest as 100, and is null where symmetry forbids the line. Brackets give the direction of the field that is absorbed. Only the main shares of the kinetic energy are given.", "The remaining notes are on the crystal's structure and ground state.", "r²SCAN can choose the wrong magnetic order, or give one to a crystal that really has none."], "caution": "Some of these results are doubtful; see the notes after them.", "values": {"infrared_active_lines": 17, "strongest_line_cm-1": null, "as_calculated_for_the_unstable_structure": {"strongest_line_cm-1": 399, "its_intensity_km_per_mol": 565, "total_intensity_km_per_mol": 2012, "highest_polar_longitudinal_frequency_cm-1": 426, "lines": [{"frequency_cm-1": -38, "symmetry": "B3 (∥ a)", "relative_intensity": 0, "raman_active": true, "kinetic_energy": "Cu 92%"}, {"frequency_cm-1": -34, "symmetry": "B2 (∥ b)", "relative_intensity": 9, "raman_active": true, "kinetic_energy": "Cu 72%, S 21%"}, {"frequency_cm-1": 45, "symmetry": "B3 (∥ a)", "relative_intensity": 4, "raman_active": true, "kinetic_energy": "Ba 54%, S 25%, Cu 19%"}, {"frequency_cm-1": 51, "symmetry": "B1 (∥ c)", "relative_intensity": 2, "raman_active": true, "kinetic_energy": "Cu 71%, Ba 16%"}, {"frequency_cm-1": 74, "symmetry": "B2 (∥ b)", "relative_intensity": 6, "raman_active": true, "kinetic_energy": "Ba 54%, Cu 27%, S 17%"}, {"frequency_cm-1": 114, "symmetry": "B3 (∥ a)", "relative_intensity": 12, "raman_active": true, "kinetic_energy": "Cr 47%, S 37%"}, {"frequency_cm-1": 114, "symmetry": "B1 (∥ c)", "relative_intensity": 27, "raman_active": true, "kinetic_energy": "Ba 50%, S 29%, Cr 21%"}, {"frequency_cm-1": 126, "symmetry": "B2 (∥ b)", "relative_intensity": 2, "raman_active": true, "kinetic_energy": "S 39%, Cr 30%, Cu 29%"}, {"frequency_cm-1": 138, "symmetry": "A", "relative_intensity": null, "raman_active": true, "kinetic_energy": "Cu 100%"}, {"frequency_cm-1": 154, "symmetry": "B3 (∥ a)", "relative_intensity": 12, "raman_active": true, "kinetic_energy": "S 87%"}, {"frequency_cm-1": 163, "symmetry": "B2 (∥ b)", "relative_intensity": 13, "raman_active": true, "kinetic_energy": "S 85%"}, {"frequency_cm-1": 184, "symmetry": "A", "relative_intensity": null, "raman_active": true, "kinetic_energy": "S 100%"}, {"frequency_cm-1": 204, "symmetry": "B1 (∥ c)", "relative_intensity": 18, "raman_active": true, "kinetic_energy": "S 81%, Cr 15%"}, {"frequency_cm-1": 293, "symmetry": "B1 (∥ c)", "relative_intensity": 3, "raman_active": true, "kinetic_energy": "S 98%", "motion": "stretches Cu–S"}, {"frequency_cm-1": 296, "symmetry": "A", "relative_intensity": null, "raman_active": true, "kinetic_energy": "S 100%", "motion": "stretches Cu–S"}, {"frequency_cm-1": 340, "symmetry": "A", "relative_intensity": null, "raman_active": true, "kinetic_energy": "S 100%", "motion": "stretches Cr–S"}, {"frequency_cm-1": 358, "symmetry": "B3 (∥ a)", "relative_intensity": 7, "raman_active": true, "kinetic_energy": "S 54%, Cu 46%", "motion": "stretches Cu–S"}, {"frequency_cm-1": 362, "symmetry": "B2 (∥ b)", "relative_intensity": 17, "raman_active": true, "kinetic_energy": "S 54%, Cu 41%", "motion": "stretches Cu–S"}, {"frequency_cm-1": 399, "symmetry": "B3 (∥ a)", "relative_intensity": 100, "raman_active": true, "kinetic_energy": "S 62%, Cr 38%", "motion": "stretches Cr–S"}, {"frequency_cm-1": 399, "symmetry": "B1 (∥ c)", "relative_intensity": 72, "raman_active": true, "kinetic_energy": "S 53%, Cr 47%", "motion": "stretches Cr–S"}, {"frequency_cm-1": 404, "symmetry": "B2 (∥ b)", "relative_intensity": 52, "raman_active": true, "kinetic_energy": "S 55%, Cr 44%", "motion": "stretches Cr–S"}]}}, "structure": {"cell": {"a": 6.002, "b": 7.379, "c": 8.155}, "sites": [["Ba", "2a", 0, 0, 0], ["Cu", "4j", 0, 0.5, 0.153], ["Cr", "2c", 0, 0, 0.5], ["S", "8k", 0.2066, 0.1713, 0.3378]], "relaxed_in": "r²SCAN", "starting_structure": "a calculated one from the Alexandria database"}, "ground_state": {"method": "r²SCAN", "program": "dft", "energy_above_hull_meV_per_atom": 123, "magnetic_order": "antiferromagnetic"}, "notes_on_the_results": {"notes": ["Those differ slightly, which adds to the error of any difference between the runs, and can by itself fail a check.", "No line or strength counts as a value, since the structure is unstable.", "The Born charges, as means over directions and each element's atoms, are 2.88 for Ba, 0.41 for Cu, 3.07 for Cr and −1.69 for S. A line's dipole needn't follow from the mean Born charges, since their principal values run from 2.12 to 3.38 for Ba, from −0.19 to 0.84 for Cu, from 1.89 to 4.49 for Cr and from −2.59 to −1.01 for S.", "An imaginary frequency means that in r²SCAN the crystal would distort along that vibration. Moving the atoms along the vibration at 38i cm⁻¹ would lower the space group to C2.", "The remaining notes are on the crystal's structure and ground state.", "Without a U, the gap in r²SCAN of a compound with moments on an open d shell can be several times too narrow."]}, "run_times": {"this_property": ["r²SCAN finite-difference Γ-point phonons with their ground state (16 atoms, 108 k-points, spin-polarised): 36 min on 16 vCPUs (Intel Xeon).", "r²SCAN single point with Berry-phase polarisation, 25 runs (16 atoms, 144 k-points, spin-polarised): 16 to 96 s each on 16 vCPUs, summing to 28 min.", "HSE06 single point (16 atoms, 30 k-points, spin-polarised): 39 s on 16 vCPUs (AMD EPYC).", "HSE06 DFPT permittivity and Born charges with their ground state (16 atoms, 30 k-points, further k-points of its own for the field's response, spin-polarised): 12 min on 32 vCPUs (AMD EPYC).", "r²SCAN finite-difference Γ-point phonons with their ground state (16 atoms, 500 k-points, spin-polarised): 82 min on 16 vCPUs (AMD EPYC).", "Together these used 45 vCPU-hours."]}}